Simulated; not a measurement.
{"molecule": "TaCl3(OtBu)", "what": "How (tert-butoxo)trichlorotantalum ionises, takes up an electron and breaks into ions, in the gas", "formula": "C4H9Cl3OTa", "ligands": {"OtBu": "tert-butoxo"}, "about": "Each species is calculated as one molecule in vacuum, in its lowest form found. Molecules are chosen to fill series, and some have never been made.", "series": ["The ions of MCl3(OtBu), in the gas", "The ions of TaCl3X, in the gas", "Ions by the loss of Cl from MCl3(OtBu), in the gas", "Ions by the loss of Cl from TaCl3X, in the gas", "Ions by the loss of OtBu from MCl3(OtBu), in the gas", "Ions by the loss of X from TaCl3X, in the gas"], "method": {"program": "PySCF 2.15.1, with density fitting. Our own code converges most of its orbitals, by direct minimisation, moves the atoms, and does some of its sums in a faster order.", "structures": "Relaxed in ωB97X-D3(BJ) and def2-TZVP (def2-SVP on C and H past 12 atoms), with core potentials beyond Kr, and with diffuse s and p functions for an anion. Differences of its forces gave the harmonic vibrations. Hirshfeld's charges and spins rest on spherical, spin-restricted Hartree–Fock atoms in their ground configurations, with fractional fillings.", "search": "A neutral's shapes, conformers and spins were searched with the learned potential OrbMol-v2, and then with DFT. Each ion was relaxed in its likely spins, first in def2-SVP, from the neutral's structure, from forms that the potential proposed and, with up to 8 atoms, from stretched and bent ones. It's the lowest form that any start reached, even if its bonds changed. Other isomers weren't searched for, and may lie lower.", "energies": "Differences of single points on those structures, with all electrons and scalar relativity (X2C), in x2c-TZVPPall with diffuse s, p and d functions (on H, x2c-TZVPall with a diffuse s). Each electronic state is the lowest found in ωB97X-D3(BJ), and the other methods start from it. Open shells are unrestricted, and so is a singlet where that was found to lower it. The main method is ωB97M-V, whose VV10 term is added after convergence, and B2GP-PLYP is a double hybrid. Each species has the spin that is lowest in ωB97M-V, unless all three other functionals put another lower. PBE0, and r²SCAN more so, tend to spread a hole or an extra electron too widely, which makes such ions too stable. An anion counts only if it holds its electron, in ωB97M-V and at its own structure, since the energy of one that doesn't depends on the basis.", "shared_terms": "Every method's value includes the same spin–orbit shift, from two-component X2C with Boettger's screening, in a split-valence basis, with 30% exact and 70% non-collinear Slater exchange, whose spin part is scaled where a transition metal's spin would otherwise change. In tests that scaling itself lowered a state by up to 0.14 eV (2% of an ionisation energy), and which states had it isn't recorded. The shift can also miss much of a degenerate level's lowering, which matters most in small radicals of heavy metals. Adiabatic values and thresholds are for 0 K, with the same unscaled zero-point energies. Vertical ones have none. An affinity is positive where the anion lies below the neutral.", "neutrals_whose_search_was_refined_in_PBE0-D3(BJ)_in_dft": ["TaCl3(OtBu)", "TaCl3", "OtBu"]}, "checks_against_measurements": ["On 24 measured vertical ionisation energies of transition metals' compounds (d⁰ and d¹⁰ halides and oxides, metallocenes and two carbonyls), ωB97M-V is off by a mean of 0.22 eV (2.3%), which passes the limit of 5% that was set beforehand, as do its trends. It had no case like this one, so this counts as unchecked.", "On 23 measured adiabatic ionisation energies of transition metals' compounds (small oxides, carbonyls, Cp compounds and three monofluorides), ωB97M-V is off by a mean of 0.22 eV (2.9%), which passes the limit of 5% that was set beforehand, as do its trends. It had no case like this one, so this counts as unchecked.", "On 36 measured adiabatic electron affinities of transition metals' compounds (mostly oxides and carbonyls, with only two halides), ωB97M-V is off by a mean of 0.20 eV (9.8%), which passes the limit of 12% that was set beforehand, as do its trends. It had no case like this one, so this counts as unchecked.", "On 14 measured vertical detachment energies (two thirds of them of metal halides' closed-shell anions), ωB97M-V is off by a mean of 0.13 eV (2.7%), but that is too few to judge. It gave no value for 1 more. Its mean signed error is -2.0%, and its largest is 0.22 eV. Its differences between related molecules are 17% off, and 5 of the 5 that are clearly not zero have the right sign. The other methods' mean errors are PBE0-D3(BJ) 11.1% on 14, r²SCAN-D4 15.0% on 14, B2GP-PLYP-D3(BJ) 5.4% on 14, CCSD(T) 1.2% on 14.", "On 16 measured thresholds of dissociative ionisation (of halomethanes, three hydrides and three carbonyls), ωB97M-V is off by a mean of 0.25 eV (2.1%), which passes the limit of 3% that was set beforehand, as do its trends. It had no case like this one, so this counts as unchecked.", "Vertical affinities and the other thresholds have no check of their own."], "check_of_the_search": "120 of these molecules, of up to 25 atoms, were drawn at random and calculated again from other starts, with twice the search. Of 63 main-group ones, 59 kept their ionisation energies and adiabatic affinity within 0.05 eV (about 0.5% of an ionisation energy), and in 1 a value changed by over 0.2 eV or only one search found the ion. Of 57 with a transition metal, 54 kept their ionisation energies and adiabatic affinity within 0.05 eV (about 0.5% of an ionisation energy), and in none a value changed by over 0.2 eV or only one search found the ion.", "check_in_a_second_code": "Psi4 1.11 repeated ωB97M-V's single points for 56 small molecules drawn at random, from its own first guess and with no search for the electronic state. Of 99 adiabatic ionisation energies and affinities, 88 agree within 0.02 eV (about 0.2% of an ionisation energy, or 1% of an affinity), and 9 differ by over 0.1 eV. In 8 of those Psi4's total energies are the higher, as they would be if it stopped in a higher state. The median difference is 0.3 meV. ", "doubts": ["Some of these results are doubtful; see the notes after them."], "ionisation": {"vertical_ionisation_energy": {"eV": {"ωB97M-V": 7.15, "PBE0-D3(BJ)": 7.01, "r²SCAN-D4": 6.9, "B2GP-PLYP-D3(BJ)": 6.85}, "agreement": "They agree on its sign, and span 0.30 eV (4% of ωB97M-V's).", "of_which_eV": {"spin–orbit": 0.03}}, "adiabatic_ionisation_energy": {"eV": {"ωB97M-V": 6.26, "PBE0-D3(BJ)": 6.15, "r²SCAN-D4": 6.06, "B2GP-PLYP-D3(BJ)": 6.02}, "agreement": "They agree on its sign, and span 0.24 eV (4% of ωB97M-V's).", "of_which_eV": {"zero-point": 0.01, "spin–orbit": 0.01}}, "the_ion's_relaxation_from_the_neutral's_structure_in_ωB97M-V_eV": -0.88, "the_orbital_that_is_emptied_in_ωB97M-V": {"percent_on": {"Ta 5d": 66, "Cl 3p": 18, "Ta 6s": 7, "beyond the free atoms' filled and partly filled shells": 5}, "rms_radius_Å": 1.6, "without_that_electron_it_is_a": "singlet"}}, "attachment": {"vertical_electron_affinity": {"eV": {"ωB97M-V": 0.81, "PBE0-D3(BJ)": 0.76, "r²SCAN-D4": 0.66, "B2GP-PLYP-D3(BJ)": 0.63}, "agreement": "They agree on its sign, and span 0.18 eV (22% of ωB97M-V's).", "of_which_eV": {"spin–orbit": 0.03}}, "adiabatic_electron_affinity": {"eV": {"ωB97M-V": 1.57, "PBE0-D3(BJ)": 1.34, "r²SCAN-D4": 1.35, "B2GP-PLYP-D3(BJ)": 1.42}, "agreement": "They agree on its sign, and span 0.23 eV (15% of ωB97M-V's).", "of_which_eV": {"zero-point": 0.02, "spin–orbit": 0.04}}, "anion's_vertical_detachment_energy": {"eV": {"ωB97M-V": 2.41, "PBE0-D3(BJ)": 2.17, "r²SCAN-D4": 2.12, "B2GP-PLYP-D3(BJ)": 2.19}, "agreement": "They agree on its sign, and span 0.29 eV (12% of ωB97M-V's).", "of_which_eV": {"spin–orbit": 0.08}}, "the_ion's_relaxation_from_the_neutral's_structure_in_ωB97M-V_eV": -0.72, "the_extra_electron's_orbital_in_the_relaxed_anion_in_ωB97M-V": {"percent_on": {"Ta 5d": 71, "Ta 6s": 27}, "rms_radius_Å": 1.6, "note": "One of the two states is a broken-symmetry singlet, which can make this orbital too local.", "without_that_electron_it_is_a": "doublet"}}, "breaking": {"a_threshold_is": "The least energy that an electron has to bring, for two parts at rest in their lowest forms. An ion can appear later than that, since no barrier or rate of breaking is calculated, and attachment happens only at the molecule's resonances, which aren't calculated either. A negative threshold means that the step gives out energy. To break a bond into neutrals or an ion pair, an electron usually has to excite the molecule first, which can take several eV more than the energy given. Only the breaks that are listed were calculated, and another, such as one within a ligand or the loss of H2 or HX, may need less.", "breaks": [{"parts": [{"species": "TaCl2(OtBu)", "name": "(tert-butoxo)dichlorotantalum", "spins": {"TaCl2(OtBu)": "singlet", "TaCl2(OtBu)⁺": "doublet", "TaCl2(OtBu)⁻": "doublet"}, "in_ωB97M-V_eV": {"adiabatic ionisation energy": 6.75, "adiabatic electron affinity": 0.73}}, {"species": "Cl", "name": "chlorine atom", "spins": {"Cl": "doublet", "Cl⁺": "triplet", "Cl⁻": "singlet"}, "in_ωB97M-V_eV": {"adiabatic ionisation energy": 12.99, "adiabatic electron affinity": 3.59}}], "thresholds": [{"bond dissociation energy at 0 K": "TaCl3(OtBu) → TaCl2(OtBu) + Cl", "eV": {"ωB97M-V": 4.24, "PBE0-D3(BJ)": 4.37, "r²SCAN-D4": 4.43, "B2GP-PLYP-D3(BJ)": 4.34}, "agreement": "They agree on its sign, and span 0.19 eV (4% of ωB97M-V's).", "of_which_eV": {"zero-point": -0.04, "spin–orbit": -0.11}}, {"dissociative ionisation": "e⁻ + TaCl3(OtBu) → TaCl2(OtBu)⁺ + Cl + 2 e⁻", "eV": {"ωB97M-V": 10.98, "PBE0-D3(BJ)": 10.93, "r²SCAN-D4": 10.94, "B2GP-PLYP-D3(BJ)": 10.87}, "agreement": "They agree on its sign, and span 0.11 eV (1% of ωB97M-V's).", "of_which_eV": {"zero-point": -0.03, "spin–orbit": -0.02}, "dissociation_energy_of_TaCl3(OtBu)⁺_into_these_in_ωB97M-V_eV": 4.72}, {"dissociative ionisation": "e⁻ + TaCl3(OtBu) → TaCl2(OtBu) + Cl⁺ + 2 e⁻", "eV": {"ωB97M-V": 17.22, "PBE0-D3(BJ)": 17.35, "r²SCAN-D4": 17.46, "B2GP-PLYP-D3(BJ)": 17.22}, "agreement": "They agree on its sign, and span 0.24 eV (1% of ωB97M-V's).", "of_which_eV": {"zero-point": -0.04, "spin–orbit": -0.09}, "dissociation_energy_of_TaCl3(OtBu)⁺_into_these_in_ωB97M-V_eV": 10.96}, {"dissociative attachment": "e⁻ + TaCl3(OtBu) → TaCl2(OtBu)⁻ + Cl", "eV": {"ωB97M-V": 3.51, "PBE0-D3(BJ)": 3.67, "r²SCAN-D4": 3.76, "B2GP-PLYP-D3(BJ)": 3.59}, "agreement": "They agree on its sign, and span 0.25 eV (7% of ωB97M-V's).", "of_which_eV": {"zero-point": -0.08, "spin–orbit": -0.08}, "dissociation_energy_of_TaCl3(OtBu)⁻_into_these_in_ωB97M-V_eV": 5.08}, {"dissociative attachment": "e⁻ + TaCl3(OtBu) → TaCl2(OtBu) + Cl⁻", "eV": {"ωB97M-V": 0.65, "PBE0-D3(BJ)": 0.85, "r²SCAN-D4": 0.86, "B2GP-PLYP-D3(BJ)": 0.83}, "agreement": "They agree on its sign, and span 0.21 eV (32% of ωB97M-V's).", "of_which_eV": {"zero-point": -0.04, "spin–orbit": -0.07}, "dissociation_energy_of_TaCl3(OtBu)⁻_into_these_in_ωB97M-V_eV": 2.22}, {"ion pair": "e⁻ + TaCl3(OtBu) → TaCl2(OtBu)⁺ + Cl⁻ + e⁻", "eV": {"ωB97M-V": 7.4, "PBE0-D3(BJ)": 7.41, "r²SCAN-D4": 7.37, "B2GP-PLYP-D3(BJ)": 7.36}, "agreement": "They agree on its sign, and span 0.05 eV (1% of ωB97M-V's).", "of_which_eV": {"zero-point": -0.03, "spin–orbit": 0.02}}]}, {"parts": [{"species": "TaCl3", "name": "tantalum trichloride", "spins": {"TaCl3": "singlet", "TaCl3⁺": "doublet", "TaCl3⁻": "quartet"}, "in_ωB97M-V_eV": {"adiabatic ionisation energy": 7.69, "adiabatic electron affinity": 1.27}}, {"species": "OtBu", "name": "tert-butoxyl radical", "spins": {"OtBu": "doublet", "OtBu⁺": "singlet", "OtBu⁻": "singlet"}, "in_ωB97M-V_eV": {"adiabatic ionisation energy, to OtBu⁺ (rearranged)": 5.83, "adiabatic electron affinity": 1.78}, "notes": ["OtBu⁺ has 1 stretched or broken C–C bond (2.40 Å) and 1 new C–O contact at a bonding distance (1.47 Å).", "In the search's def2-SVP, the lowest form with the neutral's bonds is a triplet 3.6 eV higher, which may not be a minimum."]}], "thresholds": [{"bond dissociation energy at 0 K": "TaCl3(OtBu) → TaCl3 + OtBu", "eV": {"ωB97M-V": 4.62, "PBE0-D3(BJ)": 4.65, "r²SCAN-D4": 4.64, "B2GP-PLYP-D3(BJ)": 4.89}, "agreement": "They agree on its sign, and span 0.27 eV (6% of ωB97M-V's).", "of_which_eV": {"zero-point": -0.1, "spin–orbit": -0.11}}, {"dissociative ionisation": "e⁻ + TaCl3(OtBu) → TaCl3⁺ + OtBu + 2 e⁻", "eV": {"ωB97M-V": 12.31, "PBE0-D3(BJ)": 12.17, "r²SCAN-D4": 12.12, "B2GP-PLYP-D3(BJ)": 12.39}, "agreement": "They agree on its sign, and span 0.27 eV (2% of ωB97M-V's).", "of_which_eV": {"zero-point": -0.08, "spin–orbit": 0.05}, "dissociation_energy_of_TaCl3(OtBu)⁺_into_these_in_ωB97M-V_eV": 6.05}, {"dissociative ionisation": "e⁻ + TaCl3(OtBu) → TaCl3 + OtBu⁺ (rearranged) + 2 e⁻", "eV": {"ωB97M-V": 10.44, "PBE0-D3(BJ)": 10.56, "r²SCAN-D4": 10.57, "B2GP-PLYP-D3(BJ)": 10.7}, "agreement": "They agree on its sign, and span 0.26 eV (2% of ωB97M-V's).", "of_which_eV": {"zero-point": -0.05, "spin–orbit": -0.11}, "dissociation_energy_of_TaCl3(OtBu)⁺_into_these_in_ωB97M-V_eV": 4.18}, {"dissociative attachment": "e⁻ + TaCl3(OtBu) → TaCl3⁻ + OtBu", "eV": {"ωB97M-V": 3.35, "PBE0-D3(BJ)": 3.23, "r²SCAN-D4": 3.35, "B2GP-PLYP-D3(BJ)": 3.65}, "agreement": "They agree on its sign, and span 0.42 eV (13% of ωB97M-V's).", "of_which_eV": {"zero-point": -0.11, "spin–orbit": 0.06}, "dissociation_energy_of_TaCl3(OtBu)⁻_into_these_in_ωB97M-V_eV": 4.92}, {"dissociative attachment": "e⁻ + TaCl3(OtBu) → TaCl3 + OtBu⁻", "eV": {"ωB97M-V": 2.84, "PBE0-D3(BJ)": 2.99, "r²SCAN-D4": 2.93, "B2GP-PLYP-D3(BJ)": 3.06}, "agreement": "They agree on its sign, and span 0.22 eV (8% of ωB97M-V's).", "of_which_eV": {"zero-point": -0.15, "spin–orbit": -0.11}, "dissociation_energy_of_TaCl3(OtBu)⁻_into_these_in_ωB97M-V_eV": 4.41}, {"ion pair": "e⁻ + TaCl3(OtBu) → TaCl3⁻ + OtBu⁺ (rearranged) + e⁻", "eV": {"ωB97M-V": 9.18, "PBE0-D3(BJ)": 9.14, "r²SCAN-D4": 9.28, "B2GP-PLYP-D3(BJ)": 9.46}, "agreement": "They agree on its sign, and span 0.32 eV (3% of ωB97M-V's).", "of_which_eV": {"zero-point": -0.07, "spin–orbit": 0.06}}]}], "notes": ["In ωB97M-V the lowest dissociative ionisation here is e⁻ + TaCl3(OtBu) → TaCl3 + OtBu⁺ (rearranged) + 2 e⁻, at 10.44 eV. It's the lowest in the other methods too.", "Of the thresholds given, the lowest whose ion keeps its own bonds is e⁻ + TaCl3(OtBu) → TaCl2(OtBu)⁺ + Cl + 2 e⁻, at 10.98 eV.", "In ωB97M-V the lowest dissociative attachment here is e⁻ + TaCl3(OtBu) → TaCl2(OtBu) + Cl⁻, at 0.65 eV. It's the lowest in the other methods too."]}, "structures": [{"species": "TaCl3(OtBu)", "spin": "doublet", "⟨S²⟩_in_ωB97M-V": 0.75, "in_ωB97X-D3(BJ)": {"parts": [{"part": "Ta", "count": 1, "Hirshfeld_charge_e": 0.58, "Hirshfeld_spin": 0.79}, {"part": "Cl", "count": 3, "distances_Å": {"Ta–Cl": 2.302}, "Hirshfeld_charge_e": -0.18, "Hirshfeld_spin": 0.05}, {"part": "OtBu", "count": 1, "distances_Å": {"Ta–O": 1.843}, "Hirshfeld_charge_e": -0.03, "Hirshfeld_spin": 0.04}], "angles_degrees": {"Cl–Ta–Cl": [100, 128], "Cl–Ta–O": [102, 130]}, "zero_point_energy_eV": 3.541, "atoms_Å": "Ta 0.000 0.000 0.000; Cl -2.173 -0.466 0.600; Cl -0.252 2.145 -0.801; Cl 1.807 0.300 1.394; C 2.275 -2.645 -1.999; C 0.834 -2.163 -2.146; C 0.699 -1.117 -3.251; C -0.135 -3.325 -2.348; O 0.475 -1.539 -0.896; H 2.358 -3.353 -1.162; H 2.605 -3.149 -2.921; H 2.948 -1.795 -1.805; H 1.370 -0.263 -3.063; H -0.336 -0.743 -3.307; H 0.961 -1.552 -4.227; H -1.172 -2.957 -2.396; H 0.094 -3.854 -3.286; H -0.057 -4.038 -1.514"}}, {"species": "TaCl3(OtBu)⁺", "spin": "singlet", "starts_relaxed": {"by the learned potential": 28, "by DFT": 3}, "in_ωB97X-D3(BJ)": {"parts": [{"part": "Ta", "count": 1, "Hirshfeld_charge_e": 0.81}, {"part": "Cl", "count": 3, "distances_Å": {"Ta–Cl": 2.228}, "Hirshfeld_charge_e": 0.0}, {"part": "OtBu", "count": 1, "distances_Å": {"Ta–O": 1.769}, "Hirshfeld_charge_e": 0.2}], "angles_degrees": {"Cl–Ta–Cl": [111], "Cl–Ta–O": [108]}, "zero_point_energy_eV": 3.556, "atoms_Å": "Ta 0.000 0.000 0.000; Cl -1.738 -1.165 0.767; Cl -0.542 2.147 -0.253; Cl 1.752 -0.217 1.360; C 2.236 -1.725 -2.773; C 0.809 -1.228 -2.928; C 0.674 -0.072 -3.905; C -0.196 -2.342 -3.168; O 0.444 -0.652 -1.584; H 2.304 -2.506 -2.001; H 2.565 -2.160 -3.729; H 2.919 -0.900 -2.521; H 1.363 0.746 -3.650; H -0.357 0.310 -3.929; H 0.928 -0.430 -4.914; H -1.224 -1.952 -3.195; H 0.017 -2.808 -4.142; H -0.119 -3.120 -2.394"}}, {"species": "TaCl3(OtBu)⁻", "spin": "singlet", "⟨S²⟩_in_ωB97M-V": 0.15, "spins_relaxed": ["singlet", "triplet"], "electronic_energies_of_other_low_spins_over_this_one_eV": {"triplet": {"ωB97M-V": 0.22, "PBE0-D3(BJ)": 0.09, "r²SCAN-D4": 0.17, "B2GP-PLYP-D3(BJ)": 0.22}}, "starts_relaxed": {"by the learned potential": 48, "by DFT": 6}, "in_ωB97X-D3(BJ)": {"parts": [{"part": "Ta", "count": 1, "Hirshfeld_charge_e": 0.2, "Hirshfeld_spin": 0.0}, {"part": "Cl", "count": 3, "distances_Å": {"Ta–Cl": 2.387}, "Hirshfeld_charge_e": -0.33, "Hirshfeld_spin": 0.0}, {"part": "OtBu", "count": 1, "distances_Å": {"Ta–O": 1.865}, "Hirshfeld_charge_e": -0.24, "Hirshfeld_spin": 0.0}], "angles_degrees": {"Cl–Ta–Cl": [89, 177], "Cl–Ta–O": [90, 91, 175]}, "zero_point_energy_eV": 3.516, "atoms_Å": "Ta 0.000 0.000 0.000; Cl -1.699 0.161 1.668; Cl -1.697 0.098 -1.676; Cl 1.654 0.015 1.714; C 3.413 -1.292 -1.665; C 2.186 -0.658 -2.327; C 2.575 0.599 -3.113; C 1.462 -1.662 -3.230; O 1.299 -0.272 -1.310; H 3.106 -2.167 -1.071; H 4.150 -1.611 -2.421; H 3.886 -0.571 -0.980; H 3.054 1.328 -2.442; H 1.673 1.065 -3.540; H 3.273 0.353 -3.931; H 0.551 -1.205 -3.643; H 2.114 -1.990 -4.058; H 1.160 -2.542 -2.641"}}], "notes_on_the_results": {"doubts": ["In ωB97M-V, TaCl3(OtBu)⁻ is a mixture of spins (⟨S²⟩ is 0.15, against 0.00 for a pure singlet), and no energy is corrected for that.", "In ωB97M-V, TaCl2(OtBu) is a mixture of spins (⟨S²⟩ is 0.24, against 0.00 for a pure singlet), and no energy is corrected for that.", "The methods disagree on the spin of TaCl3: the triplet is lower in PBE0-D3(BJ), by up to 0.03 eV. The relaxed TaCl3 is taken as the singlet in every method.", "In ωB97M-V, TaCl3 is a mixture of spins (⟨S²⟩ is 0.43, against 0.00 for a pure singlet), and no energy is corrected for that.", "The doublet of TaCl3⁻ lies too close to its quartet to be sure of its spin."]}, "run_times": ["ωB97X-D3(BJ) relaxations of a neutral species, with its vibrations, and its single points in four functionals and with spin–orbit coupling, and its ions at that structure, its Hartree–Fock orbitals and its dipole in small fields, in PySCF (18 atoms): 1,851 s on 16 vCPUs (AMD EPYC).", "search over the ions' shapes, conformers and spins, with the learned potential OrbMol-v2, 4 runs (4 to 18 atoms): 21 to 132 s each on 4 vCPUs (AMD EPYC, Intel Xeon).", "ωB97X-D3(BJ) relaxations of a cation, with its vibrations, and its single points in four functionals and with spin–orbit coupling, in PySCF (18 atoms): 1,194 s on 16 vCPUs (AMD EPYC).", "ωB97X-D3(BJ) relaxations of an anion, with its vibrations, and its single points in four functionals and with spin–orbit coupling, in PySCF (18 atoms): 2,962 s on 16 vCPUs (AMD EPYC).", "search over shapes, conformers and spins, with the learned potential OrbMol-v2 (17 atoms): 90 s on 4 vCPUs (AMD EPYC).", "ωB97X-D3(BJ) relaxations of a neutral species, with its vibrations, and its single points in four functionals and with spin–orbit coupling, and its ions at that structure, its Hartree–Fock orbitals and its dipole in small fields, in PySCF (17 atoms): 3,506 s on 8 vCPUs (AMD EPYC).", "ωB97X-D3(BJ) relaxations of a cation, with its vibrations, and its single points in four functionals and with spin–orbit coupling, in PySCF (17 atoms): 1,732 s on 8 vCPUs (AMD EPYC).", "ωB97X-D3(BJ) relaxations of an anion, with its vibrations, and its single points in four functionals and with spin–orbit coupling, in PySCF (17 atoms): 3,792 s on 8 vCPUs (AMD EPYC).", "ωB97X-D3(BJ) relaxations of a neutral species, with its vibrations, and its single points in four functionals and with spin–orbit coupling, and its ions at that structure, its Hartree–Fock orbitals and its dipole in small fields, in PySCF, 3 runs (1 to 14 atoms): 20 to 1,350 s each on 4 vCPUs (AMD EPYC).", "ωB97X-D3(BJ) relaxations of a cation, with its vibrations, and its single points in four functionals and with spin–orbit coupling, in PySCF, 3 runs (1 to 14 atoms): 14 to 685 s each on 4 vCPUs (AMD EPYC, Intel Xeon).", "ωB97X-D3(BJ) relaxations of an anion, with its vibrations, and its single points in four functionals and with spin–orbit coupling, in PySCF, 3 runs (1 to 14 atoms): 13 to 2,117 s each on 4 vCPUs (AMD EPYC, Intel Xeon).", "a repeat of two charges' ωB97M-V single points, for the orbital between them, in PySCF (18 atoms): 173 s on 16 vCPUs (Intel Xeon)."]}